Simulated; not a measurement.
{"formula": "SrFeTeO6", "space_group": "C2", "property": "magnetic ground state among collinear orders", "method": {"name": "r²SCAN+U (U = 2.5 eV on Fe)", "program": "dft", "known_error": "On oxides and halides with a U in our tests, it told rightly whether a magnet has a net moment or is an antiferromagnet in 158 of 184, missed measured ordered moments by 0.3 μB on average, and gave an order to 10 of 11 that really have none. Its competing phases and elements may have used any of our builds. Put on one zero, their energies agreed within 0.13 meV per atom in nine of ten, but about one magnetic run in fifty ended in another state."}, "notes": ["The moments are spins alone, and a site's is that within a sphere whose radius is about 0.4 of its atom's shortest bond.", "A label such as O2 counts that element's sites, in the structure's order.", "The values with spin–orbit coupling rest on a further run, with no atom moved and the spins started along c. All the others leave it out.", "In our tests on oxides, the gap in r²SCAN with a U missed measured ones by 0.5 eV on average, and was about as often too wide as too narrow."], "caution": "Some of these results are doubtful; see the notes after them.", "values": {"magnetic_order": "ferromagnetic", "kind_of_order_is_decided_in_this_method": false, "net_moment_μB_per_formula_unit": 4.0, "magnetisation_T": 0.38, "site_moments_μB": {"Fe": 3.4, "O2": 0.1}, "with_spin_orbit": {"sizes_of_spin_moments_μB": {"Fe": 3.4}, "net_spin_moment_μB_per_formula_unit": 4.0}, "without_it_on_the_same_k_points": {"sizes_of_spin_moments_μB": {"Fe": 3.4}, "net_spin_moment_μB_per_formula_unit": 4.0}, "list_of_orders": [{"order": "parallel spins", "energy_meV_per_magnetic_atom": 0}, {"order": "spins opposed in none of the Fe–Fe pairs at 5.09 Å and all at 5.40 Å", "energy_meV_per_magnetic_atom": 0.2}, {"order": "spins opposed in half of the Fe–Fe pairs at 5.09 Å and none at 5.40 Å", "energy_meV_per_magnetic_atom": 3.2}, {"order": "spins opposed in half of the Fe–Fe pairs at 5.09 Å and all at 5.40 Å", "energy_meV_per_magnetic_atom": 3.2}, {"order": "spins opposed in all of the Fe–Fe pairs at 5.09 Å and none at 5.40 Å", "energy_meV_per_magnetic_atom": 5.2}]}, "structure": {"cell": {"a": 5.253, "b": 8.723, "c": 5.397, "beta": 91.58}, "sites": [["Sr", "2a", 0, 0, 0], ["Fe", "2b", 0, 0.6714, 0.5], ["Te", "2b", 0, 0.3326, 0.5], ["O", "4c", 0.1162, 0.507, 0.6988], ["O", "4c", 0.1811, 0.1975, 0.714], ["O", "4c", 0.1918, 0.8162, 0.6903]], "relaxed_in": "r²SCAN+U (U = 2.5 eV on Fe)", "starting_structure": "a calculated one from the Open Quantum Materials Database"}, "ground_state": {"method": "r²SCAN+U", "program": "dft", "energy_above_hull_meV_per_atom": 17}, "notes_on_the_results": {"notes": ["By their coarse meshes of k-points, the list's energies can be several meV off.", "In r²SCAN the crystal comes out antiferromagnetic instead.", "The magnetic order is undecided, since the lowest states are too close to rank with confidence. One of them has opposed spins and no net moment, and the values are for another.", "This is the lowest state found from eight collinear starts. The list's distances and energies, per Fe, are from rougher runs with fewer k-points, on the structure relaxed from parallel spins. With the full k-points, and relaxed only where that promised a gain, the best other state lies 0.2 meV per Fe higher. The gap depends on the order: in r²SCAN+U and on the same k-points, another state, with opposed spins and no net moment, has a gap that is 0.08 eV wider. In the rougher runs, an opposed order at +3.4 meV per Fe has a gap in r²SCAN+U that is 0.26 eV wider than parallel spins'. The list leaves out further states, from +3.4 up.", "The electrons with a U may settle in several states, and this is the lowest that a search found in this cell."]}}